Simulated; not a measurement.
{"what": "The passage of one Cr atom through monolayer 1H-MoS₂ with no defect, at 2% biaxial tension.", "series": ["Metals through monolayer 1H-MoS₂ with no defect, at 2% biaxial tension (the metal changes)", "Cr through monolayer 1H-MoS₂ with no defect, under biaxial tension (the strain changes)"], "method": "Plane-wave PAW DFT in our DFT code, with a smooth cutoff about 480 eV, Gaussian smearing of 0.01 eV, a dipole correction and a search for lower electronic states at each minimum and top. Structures, and every value that names no other method, are from r²SCAN+rVV10 on Γ alone, at its own lattice constant. The values of HSE06+rVV10, rev-vdW-DF2, RPBE are single points at those structures, and not their own minima or saddles. HSE06's rVV10 has our DFT code's own fitted damping. RPBE has no dispersion. Each value under energies includes the change that r²SCAN+rVV10 gave on a Γ-centred 3×3 k-mesh. The periodic cell is neutral, with one guest, and the sheet free-standing, with no substrate, metal film or field. Energies are static, with no zero-point or thermal terms, and with collinear spin and no spin–orbit coupling.", "search": "The learned potential PET-MAD-S 1.6 proposed the structures: it dropped the atom on up to ten spots of each face (or of one, where they're alike) and put it at 16 random places in the sheet, all within 2.5 Å of the cell's middle, and relaxed 13 ways through, of which 2 had their minima relaxed in DFT. The minima and tops given here were then relaxed in r²SCAN+rVV10, with every atom free and the cell fixed, the tops by a climbing elastic band. The atom was also dropped on any of the usual sites that those lacked in r²SCAN+rVV10 itself. The path is the lowest over all those hops, which may be joined through copies by symmetry. Hops that looked far lower than the highest weren't climbed. No path was tried on which the atom stays behind in place of one of the sheet's, so a lower route may exist.", "lab_check": "The barriers are unchecked, as we found no measured one for a metal's passage through a known opening. Against related measurements, mostly on supported sheets or bulk crystals, r²SCAN+rVV10 missed two of our marks. Taking a top under the free atom's energy plus 0.3 eV as passable, it gave 4 of 5 reported outcomes (3 of them inferred with DFT's help), but not the only one that was blocked, Au at bilayer silica. For K on graphene it gave a binding 46% (0.46 eV) stronger, and a height just over 7% lower, than those on graphite, against marks of 25% and 7%. It met our marks on 6 bond lengths in graphene's holes (1.2% off on average; 4 are EXAFS fits of N-doped carbon powders) and on adatoms' sites and magnetism (5 of 6 right, but not Co's site).", "known_errors": "The search can miss a lower path or minimum. A second one, with other random starts and twice the effort, moved 5 of 58 random cases' barriers by over 0.1 eV: one down by 0.4 eV (53%), and four up by 8 to 14%. Another learned potential led DFT to a barrier over 0.1 eV lower in 2 of 27 (by 4 to 5%), and to such a deeper minimum in 1 of 28 (by 7% of its binding). Cells about twice as large moved 10 barriers by 0.05 eV on average (1.5% of their mean, but 45% of the smallest), and their binding energies by up to 7%, though the cases that depend most on the k-mesh weren't among them. In 4 cases VASP, on the same structures, differed by up to 0.02 eV in the barrier (at most 8%) and up to 0.13 eV in the binding energy (29% of that one).", "definitions": "A minimum counts if the guest has pulled none of the sheet's atoms from its place, or else only where no other was found. A landing is the lowest such one that an atom dropped from that side relaxed into, which can lie within the sheet, or at which the proposed paths stopped at over 2.1 Å from the middle on that side, if the way from there has the same top. A barrier is the path's top over that landing, so it leaves out the energy to get away again afterwards. The binding energy is the free atom's and the empty sheet's, less that of the deepest minimum that counts, which needn't lie on the path. A height is over the sheet's middle plane, as that lies about the atom. The solid metal is antiferromagnetic bcc Cr.", "empty_sheet": {"cell": "Mo27S54", "unstrained_lattice_constant_A": 3.172, "faces_are_alike": true, "widest_straight_channel_radius_to_the_nuclei_A": 1.87, "cell_moment_muB": {"r²SCAN+rVV10": 0.0, "HSE06+rVV10": 0.0, "rev-vdW-DF2": 0.0, "RPBE": 0.0}, "highest_filled_and_lowest_empty_level_from_the_upper_vacuum_eV": {"r²SCAN+rVV10": [-6.02, -4.72], "HSE06+rVV10": [-6.33, -4.63]}}, "free_atom_moment_muB": {"r²SCAN+rVV10": 6.0, "HSE06+rVV10": 6.0, "rev-vdW-DF2": 6.0, "RPBE": 6.0}, "outcome": "In r²SCAN+rVV10 the cell's moment is 4 μB at the upper landing and 0 at the top, so the barrier assumes that the spin changes freely on the way.", "energies": {"barrier_from_above_eV": {"r²SCAN+rVV10": 2.3, "HSE06+rVV10": 2.7, "rev-vdW-DF2": 1.39, "RPBE": 1.79}, "binding_energy_eV": {"r²SCAN+rVV10": 1.51, "HSE06+rVV10": 1.5, "rev-vdW-DF2": 1.45, "RPBE": 0.85}, "top_over_the_free_atom_eV": {"r²SCAN+rVV10": 0.79, "HSE06+rVV10": 1.2, "rev-vdW-DF2": -0.07, "RPBE": 0.94}, "deepest_minimum_over_the_solid_metal_eV": {"r²SCAN+rVV10": 2.24}, "top_over_the_solid_metal_eV": {"r²SCAN+rVV10": 4.53}}, "agreement": {"barrier_from_above": "The 4 functionals span 1.31 eV (57% of r²SCAN+rVV10's value), and agree on the sign.", "binding_energy": "The 4 functionals span 0.66 eV (44% of r²SCAN+rVV10's value), and agree on the sign.", "top_over_the_free_atom": "The 4 functionals span 1.27 eV (161% of r²SCAN+rVV10's value), and differ in sign."}, "rates": {"about": "log₁₀ of the passages a second of an atom at the upper landing, by Arrhenius's law with an assumed, and not calculated, attempt frequency of 10¹³ per second. It leaves out getting away on the far side, and the atom's leaving by easier ways.", "at_100_C": {"r²SCAN+rVV10": -18.1, "HSE06+rVV10": -23.5, "rev-vdW-DF2": -5.8, "RPBE": -11.2, "spread_in_decades": 17.7}, "at_400_C": {"r²SCAN+rVV10": -4.2, "HSE06+rVV10": -7.2, "rev-vdW-DF2": 2.6, "RPBE": -0.4, "spread_in_decades": 9.8}}, "landing_from_above": {"height_A": 2.89, "nearest_neighbours_A": {"S": [2.37, 2.37, 2.37], "Mo": [2.89]}, "guest_hirshfeld_moment_muB": 4.25, "guest_bader_charge_e": 0.96, "largest_move_of_a_sheet_atom_A": 0.08, "cell_moment_muB": {"r²SCAN+rVV10": 4.0, "HSE06+rVV10": 4.0, "rev-vdW-DF2": 4.0, "RPBE": 4.0}, "about_the_moments": "On the finer k-mesh r²SCAN+rVV10 gives the cell 4.44 μB, so these moments, and the splitting of any levels, come partly from the coarser one.", "highest_filled_and_lowest_empty_level_from_the_upper_vacuum_eV": {"r²SCAN+rVV10": [-4.4, -4.28], "HSE06+rVV10": [-4.55, -4.21]}}, "top_of_the_path": {"height_A": 0.68, "nearest_neighbours_A": {"S": [2.17, 2.29, 2.35, 2.39], "Mo": [2.21, 2.35, 2.6]}, "guest_hirshfeld_moment_muB": 0.72, "guest_bader_charge_e": 0.92, "sheet_bonds_opened": ["Mo–S from 2.42 to 3.60 Å"], "largest_move_of_a_sheet_atom_A": 0.74, "cell_moment_muB": {"r²SCAN+rVV10": 0.0, "HSE06+rVV10": 2.0, "rev-vdW-DF2": 0.0, "RPBE": 0.0}, "highest_filled_and_lowest_empty_level_from_the_upper_vacuum_eV": {"r²SCAN+rVV10": [-5.87, -5.26], "HSE06+rVV10": [-6.27, -5.12]}, "energy_of_bending_the_sheet_alone_eV": 4.29}, "path": {"about": "From above to below, in r²SCAN+rVV10, without the finer mesh. Energies count from the landing from above, and the images' include the smearing's entropy.", "steps": [{"minimum_eV": 0.0, "height_A": 2.89, "nearest_neighbours_A": {"S": [2.37, 2.37, 2.37], "Mo": [2.89]}}, {"hop": "climbed", "top_eV": 0.36, "images_height_A": [2.89, 2.93, 3.02, 3.09, 3.12, 3.13, 3.09, 2.97, 2.89], "images_eV": [0.0, 0.03, 0.16, 0.25, 0.36, 0.36, 0.34, 0.23, 0.2], "images_cell_moment_muB": [4.0, 4.0, 4.0, 6.0, 4.0, 6.0, 6.0, 6.0, 6.0]}, {"minimum_eV": 0.2, "height_A": 2.89, "nearest_neighbours_A": {"S": [2.36, 2.36, 2.36]}}, {"hop": "climbed", "top_eV": 2.38, "images_height_A": [2.89, 2.47, 1.78, 1.09, 1.0, 0.68, 0.22, -0.0], "images_eV": [0.2, 0.65, 1.31, 1.96, 2.18, 2.38, 2.0, 1.75], "images_cell_moment_muB": [6.0, 4.0, 2.0, 2.0, 2.0, 0.0, 0.0, 2.0]}, {"minimum_eV": 1.75, "height_A": -0.0, "nearest_neighbours_A": {"Mo": [2.31, 2.31, 2.32], "S": [2.36, 2.36, 2.36, 2.36, 2.36, 2.36]}}, {"hop": "a copy of another by symmetry", "top_eV": 2.38, "images_height_A": [0.0, -0.22, -0.68, -1.0, -1.09, -1.78, -2.47, -2.89], "images_eV": [1.75, 2.0, 2.38, 2.18, 1.96, 1.31, 0.65, 0.2], "images_cell_moment_muB": [2.0, 0.0, 0.0, 2.0, 2.0, 2.0, 4.0, 6.0]}, {"minimum_eV": 0.2, "height_A": -2.89, "nearest_neighbours_A": {"S": [2.36, 2.36, 2.36]}}, {"hop": "a copy of another by symmetry", "top_eV": 0.36, "images_height_A": [-2.89, -2.97, -3.09, -3.13, -3.12, -3.09, -3.02, -2.93, -2.89], "images_eV": [0.2, 0.23, 0.34, 0.36, 0.36, 0.25, 0.16, 0.03, 0.0], "images_cell_moment_muB": [6.0, 6.0, 6.0, 6.0, 4.0, 6.0, 4.0, 4.0, 4.0]}, {"minimum_eV": 0.0, "height_A": -2.89, "nearest_neighbours_A": {"S": [2.37, 2.37, 2.37], "Mo": [2.89]}}], "higher_paths_tops_eV": [3.01]}, "structures": {"about": "Cartesian positions in Å, from r²SCAN+rVV10, of the guest and of 24 of the sheet's atoms about its way.", "cell": [[14.561, 8.407, 0.0], [-14.561, 8.407, 0.0], [0.0, 0.0, 17.0]], "empty": ["Mo 3.24 1.87 0.00", "Mo 0.00 1.87 0.00", "S 1.62 0.93 1.54", "S 1.62 0.93 -1.54", "S 0.00 3.74 1.54", "S 0.00 3.74 -1.54", "Mo -3.24 -3.74 0.00", "S -1.62 -4.67 1.54", "S -1.62 -4.67 -1.54", "Mo 0.00 -3.74 0.00", "S 1.62 -4.67 1.54", "S 1.62 -4.67 -1.54", "Mo -1.62 -0.93 0.00", "S 0.00 -1.87 1.54", "S 0.00 -1.87 -1.54", "Mo 3.24 -3.74 0.00", "Mo 1.62 -0.93 0.00", "S 3.24 -1.87 1.54", "S 3.24 -1.87 -1.54", "S -3.24 -1.87 1.54", "S -3.24 -1.87 -1.54", "Mo -3.24 1.87 0.00", "S -1.62 0.93 1.54", "S -1.62 0.93 -1.54"], "landing_from_above": ["Cr -1.62 -0.93 2.93", "Mo 3.25 1.87 0.00", "Mo 0.03 1.88 0.01", "S 1.64 0.95 1.54", "S 1.63 0.94 -1.53", "S 0.01 3.76 1.53", "S 0.01 3.73 -1.54", "Mo -3.24 -3.77 0.01", "S -1.62 -4.70 1.54", "S -1.62 -4.68 -1.53", "Mo 0.00 -3.77 0.01", "S 1.63 -4.69 1.53", "S 1.61 -4.67 -1.54", "Mo -1.62 -0.93 0.04", "S 0.06 -1.91 1.57", "S 0.00 -1.87 -1.49", "Mo 3.24 -3.74 0.00", "Mo 1.65 -0.92 0.01", "S 3.26 -1.87 1.53", "S 3.24 -1.86 -1.54", "S -3.30 -1.91 1.57", "S -3.23 -1.87 -1.49", "Mo -3.26 1.88 0.01", "S -1.62 1.01 1.57", "S -1.62 0.93 -1.49"], "top_of_the_path": ["Cr -0.14 -0.44 0.83", "Mo 3.24 1.86 0.05", "Mo -0.04 2.04 0.06", "S 1.64 0.93 1.66", "S 1.60 0.87 -1.37", "S -0.03 3.84 1.58", "S 0.00 3.78 -1.57", "Mo -3.30 -3.71 -0.01", "S -1.67 -4.65 1.60", "S -1.55 -4.59 -1.45", "Mo 0.07 -3.78 0.21", "S 1.74 -4.78 1.61", "S 1.61 -4.63 -1.45", "Mo -2.09 -0.86 -0.13", "S 0.49 -2.15 2.02", "S 0.02 -1.77 -1.10", "Mo 3.34 -3.77 0.04", "Mo 2.02 -1.07 0.17", "S 3.57 -1.97 1.66", "S 3.39 -1.94 -1.55", "S -3.45 -1.85 1.50", "S -3.45 -1.97 -1.72", "Mo -3.31 1.92 -0.06", "S -1.74 1.00 1.59", "S -1.67 1.07 -1.55"]}, "run_times": ["relaxation with r²SCAN+rVV10 in our DFT code (3 atoms): 6 s on 8 vCPUs (AMD EPYC).", "starting structures, relaxed by the learned potential PET-MAD-S 1.6 (81 atoms): 57 s on 4 vCPUs (AMD EPYC).", "r²SCAN+rVV10 relaxations in our DFT code, with searches for lower electronic states, 18 runs (81 to 82 atoms): 134 to 2,322 s each on 16 vCPUs (AMD EPYC, AMD EPYC 9755, Intel Xeon).", "a search for resting places and paths, by the learned potential PET-MAD-S 1.6 (82 atoms): 1,967 s on 8 vCPUs (AMD EPYC).", "r²SCAN+rVV10 climbing elastic band in our DFT code, with a search for lower electronic states at its top, 10 runs (82 atoms): 1,012 to 4,081 s each on 16 vCPUs (AMD EPYC, AMD EPYC 9755, Intel Xeon).", "single points in our DFT code, with searches for lower electronic states, by r²SCAN+rVV10, rev-vdW-DF2, RPBE, 4 runs (1 to 82 atoms): 35 to 1,794 s each on 16 vCPUs (AMD EPYC, AMD EPYC 9755, Intel Xeon).", "HSE06+rVV10 single point in our DFT code, started from r²SCAN+rVV10's, with searches for lower electronic states, 2 runs (82 atoms): 62 to 97 s each on one H100.", "single points in our DFT code, with searches for lower electronic states, by r²SCAN+rVV10 (81 atoms): 666 s on 16 vCPUs (Intel Xeon).", "HSE06+rVV10 single point in our DFT code, started from r²SCAN+rVV10's, with searches for lower electronic states, 2 runs (1 to 81 atoms): 17 to 31 s each on one H200.", "r²SCAN+rVV10 relaxation of the solid metal in our DFT code (2 atoms): 10 s on 8 vCPUs (AMD EPYC)."]}